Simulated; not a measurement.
{"series": "A molecule breaks one of a surface atom's bonds (the proton's relay: none; the surface: Ge(111), with one F on each top Ge atom; the site: 1; the bond: to *Ge (a back bond); the atom's end groups: F; the atom's bonds to the solid: 3)", "what_changes": "the etchant", "about": "These values are gathered from the members' own records, and the series may have further members that aren't given here. A pair of members is compared in the methods that have both. The methods disagree on it if two put it in opposite orders, each by more than any stated margin, and it's otherwise too close to tell if one is within that margin. Signs are counted likewise. A percentage is null where the mean size is within the margin. Agreement between methods doesn't show that they're right.", "quantities": [{"quantity": "the barrier from the lowest earlier minimum on the surface to the saddle, in eV", "methods_and_checks": ["Plane-wave PAW DFT on slabs in the DFT code, with no zero-point terms. A learned potential proposed the structures, r²SCAN+rVV10 converged them, and any other method is a single point on those. Where 17 saddles from the same search were set against experiments, mostly for small molecules on silicon and metals, r²SCAN+rVV10's energy from the gas was off by 0.38 eV on average (70% of their mean size), and too low in 16. Against seven measured activation energies of eliminations from silanes, halodisilanes and germanes in the gas, r²SCAN+rVV10 with zero-point terms was off by 0.18 eV on average (8%), and missed our mark on the changes between like reactions (0.28 eV off, or about 100% of their mean size). On those molecules ωB97M-V (7%) and CCSD(T) (5%) met our marks. The highest step of one atom's removal didn't predict the measured activation energies of eight whole etches of Si and SiO₂, and missed our mark. Three of those, all by halogens or their atoms, had a stage for which no path to a stable product was found, and the other five were off by 0.8 eV on average (about 80%). RPBE has no dispersion term, so can put a state that dispersion binds, as it does a large adsorbed molecule, far too high. The methods' agreement is therefore also counted without it."], "members": [{"member": "Br₂", "note": "No path was found. A search for the etchant's first reaction there has a record of its own. In its product one of the etchant's halogens bridges two atoms."}, {"member": "Cl₂", "note": "No path was found. A search for the etchant's first reaction there has a record of its own. In its product one of the etchant's halogens bridges two atoms."}, {"member": "HCl", "r²SCAN+rVV10": 1.5, "HSE06-D3(BJ)": 1.65, "rev-vdW-DF2": 1.44, "RPBE": 1.73, "ωB97M-V": 1.83}, {"member": "H₂O", "r²SCAN+rVV10": 1.85, "HSE06-D3(BJ)": 2.01, "rev-vdW-DF2": 1.84, "RPBE": 1.94, "ωB97M-V": 2.06}], "agreement": {"margin": 0.03, "all methods but RPBE": {"on_each_member's_sign": {"agree": 2, "disagree": 0}, "on_each_pair's_order": {"agree": 1, "disagree": 0}}, "all methods": {"on_each_member's_sign": {"agree": 2, "disagree": 0}, "on_each_pair's_order": {"agree": 1, "disagree": 0}}, "HSE06-D3(BJ) against r²SCAN+rVV10": {"on_each_member's_sign": {"agree": 2, "disagree": 0}, "on_each_pair's_order": {"agree": 1, "disagree": 0}, "mean_difference": 0.155, "mean_absolute_difference_as_percent_of_the_mean_size": 9.3, "mean_absolute_difference_in_changes_between_members_as_percent_of_their_mean_size": 2.9}, "rev-vdW-DF2 against r²SCAN+rVV10": {"on_each_member's_sign": {"agree": 2, "disagree": 0}, "on_each_pair's_order": {"agree": 1, "disagree": 0}, "mean_difference": -0.035, "mean_absolute_difference_as_percent_of_the_mean_size": 2.1, "mean_absolute_difference_in_changes_between_members_as_percent_of_their_mean_size": 14.3}, "ωB97M-V against r²SCAN+rVV10": {"on_each_member's_sign": {"agree": 2, "disagree": 0}, "on_each_pair's_order": {"agree": 1, "disagree": 0}, "mean_difference": 0.27, "mean_absolute_difference_as_percent_of_the_mean_size": 16.1, "mean_absolute_difference_in_changes_between_members_as_percent_of_their_mean_size": 34.3}, "RPBE against r²SCAN+rVV10": {"on_each_member's_sign": {"agree": 2, "disagree": 0}, "on_each_pair's_order": {"agree": 1, "disagree": 0}, "mean_difference": 0.16, "mean_absolute_difference_as_percent_of_the_mean_size": 9.6, "mean_absolute_difference_in_changes_between_members_as_percent_of_their_mean_size": 40.0}}}, {"quantity": "the largest rise on the whole way from the reactants to the products, any desorption included, in eV", "methods_and_checks": ["Plane-wave PAW DFT on slabs in the DFT code, with no zero-point terms. A learned potential proposed the structures, r²SCAN+rVV10 converged them, and any other method is a single point on those. Where 17 saddles from the same search were set against experiments, mostly for small molecules on silicon and metals, r²SCAN+rVV10's energy from the gas was off by 0.38 eV on average (70% of their mean size), and too low in 16. Against seven measured activation energies of eliminations from silanes, halodisilanes and germanes in the gas, r²SCAN+rVV10 with zero-point terms was off by 0.18 eV on average (8%), and missed our mark on the changes between like reactions (0.28 eV off, or about 100% of their mean size). On those molecules ωB97M-V (7%) and CCSD(T) (5%) met our marks. The highest step of one atom's removal didn't predict the measured activation energies of eight whole etches of Si and SiO₂, and missed our mark. Three of those, all by halogens or their atoms, had a stage for which no path to a stable product was found, and the other five were off by 0.8 eV on average (about 80%). RPBE has no dispersion term, so can put a state that dispersion binds, as it does a large adsorbed molecule, far too high. The methods' agreement is therefore also counted without it."], "members": [{"member": "Br₂", "note": "No path was found. A search for the etchant's first reaction there has a record of its own. In its product one of the etchant's halogens bridges two atoms."}, {"member": "Cl₂", "note": "No path was found. A search for the etchant's first reaction there has a record of its own. In its product one of the etchant's halogens bridges two atoms."}, {"member": "HCl", "r²SCAN+rVV10": 1.5, "HSE06-D3(BJ)": 1.65, "rev-vdW-DF2": 1.44, "RPBE": 1.96, "ωB97M-V": 1.83}, {"member": "H₂O", "r²SCAN+rVV10": 1.85, "HSE06-D3(BJ)": 2.01, "rev-vdW-DF2": 1.84, "RPBE": 1.94, "ωB97M-V": 2.06}], "agreement": {"margin": 0.03, "all methods but RPBE": {"on_each_member's_sign": {"agree": 2, "disagree": 0}, "on_each_pair's_order": {"agree": 1, "disagree": 0}}, "all methods": {"on_each_member's_sign": {"agree": 2, "disagree": 0}, "on_each_pair's_order": {"agree": 0, "disagree": 0, "too_close_to_tell": 1}}, "HSE06-D3(BJ) against r²SCAN+rVV10": {"on_each_member's_sign": {"agree": 2, "disagree": 0}, "on_each_pair's_order": {"agree": 1, "disagree": 0}, "mean_difference": 0.155, "mean_absolute_difference_as_percent_of_the_mean_size": 9.3, "mean_absolute_difference_in_changes_between_members_as_percent_of_their_mean_size": 2.9}, "rev-vdW-DF2 against r²SCAN+rVV10": {"on_each_member's_sign": {"agree": 2, "disagree": 0}, "on_each_pair's_order": {"agree": 1, "disagree": 0}, "mean_difference": -0.035, "mean_absolute_difference_as_percent_of_the_mean_size": 2.1, "mean_absolute_difference_in_changes_between_members_as_percent_of_their_mean_size": 14.3}, "ωB97M-V against r²SCAN+rVV10": {"on_each_member's_sign": {"agree": 2, "disagree": 0}, "on_each_pair's_order": {"agree": 1, "disagree": 0}, "mean_difference": 0.27, "mean_absolute_difference_as_percent_of_the_mean_size": 16.1, "mean_absolute_difference_in_changes_between_members_as_percent_of_their_mean_size": 34.3}, "RPBE against r²SCAN+rVV10": {"on_each_member's_sign": {"agree": 2, "disagree": 0}, "on_each_pair's_order": {"agree": 0, "disagree": 0, "too_close_to_tell": 1}, "mean_difference": 0.275, "mean_absolute_difference_as_percent_of_the_mean_size": 16.4, "mean_absolute_difference_in_changes_between_members_as_percent_of_their_mean_size": 105.7}}}, {"quantity": "the saddle's energy from the gas, in eV", "methods_and_checks": ["Plane-wave PAW DFT on slabs in the DFT code, with no zero-point terms. A learned potential proposed the structures, r²SCAN+rVV10 converged them, and any other method is a single point on those. Where 17 saddles from the same search were set against experiments, mostly for small molecules on silicon and metals, r²SCAN+rVV10's energy from the gas was off by 0.38 eV on average (70% of their mean size), and too low in 16. Against seven measured activation energies of eliminations from silanes, halodisilanes and germanes in the gas, r²SCAN+rVV10 with zero-point terms was off by 0.18 eV on average (8%), and missed our mark on the changes between like reactions (0.28 eV off, or about 100% of their mean size). On those molecules ωB97M-V (7%) and CCSD(T) (5%) met our marks. The highest step of one atom's removal didn't predict the measured activation energies of eight whole etches of Si and SiO₂, and missed our mark. Three of those, all by halogens or their atoms, had a stage for which no path to a stable product was found, and the other five were off by 0.8 eV on average (about 80%). RPBE has no dispersion term, so can put a state that dispersion binds, as it does a large adsorbed molecule, far too high. The methods' agreement is therefore also counted without it."], "members": [{"member": "Br₂", "note": "No path was found. A search for the etchant's first reaction there has a record of its own. In its product one of the etchant's halogens bridges two atoms."}, {"member": "Cl₂", "note": "No path was found. A search for the etchant's first reaction there has a record of its own. In its product one of the etchant's halogens bridges two atoms."}, {"member": "HCl", "r²SCAN+rVV10": 1.33, "HSE06-D3(BJ)": 1.53, "rev-vdW-DF2": 1.32, "RPBE": 1.96, "ωB97M-V": 1.67}, {"member": "H₂O", "r²SCAN+rVV10": 1.28, "HSE06-D3(BJ)": 1.55, "rev-vdW-DF2": 1.38, "RPBE": 1.96, "ωB97M-V": 1.47}], "agreement": {"margin": 0.03, "all methods but RPBE": {"on_each_member's_sign": {"agree": 2, "disagree": 0}, "on_each_pair's_order": {"agree": 0, "disagree": 1}}, "all methods": {"on_each_member's_sign": {"agree": 2, "disagree": 0}, "on_each_pair's_order": {"agree": 0, "disagree": 1}}, "HSE06-D3(BJ) against r²SCAN+rVV10": {"on_each_member's_sign": {"agree": 2, "disagree": 0}, "on_each_pair's_order": {"agree": 0, "disagree": 0, "too_close_to_tell": 1}, "mean_difference": 0.235, "mean_absolute_difference_as_percent_of_the_mean_size": 18.0, "mean_absolute_difference_in_changes_between_members_as_percent_of_their_mean_size": 140.0}, "rev-vdW-DF2 against r²SCAN+rVV10": {"on_each_member's_sign": {"agree": 2, "disagree": 0}, "on_each_pair's_order": {"agree": 0, "disagree": 1}, "mean_difference": 0.045, "mean_absolute_difference_as_percent_of_the_mean_size": 4.2, "mean_absolute_difference_in_changes_between_members_as_percent_of_their_mean_size": 220.0}, "ωB97M-V against r²SCAN+rVV10": {"on_each_member's_sign": {"agree": 2, "disagree": 0}, "on_each_pair's_order": {"agree": 1, "disagree": 0}, "mean_difference": 0.265, "mean_absolute_difference_as_percent_of_the_mean_size": 20.3, "mean_absolute_difference_in_changes_between_members_as_percent_of_their_mean_size": 300.0}, "RPBE against r²SCAN+rVV10": {"on_each_member's_sign": {"agree": 2, "disagree": 0}, "on_each_pair's_order": {"agree": 0, "disagree": 0, "too_close_to_tell": 1}, "mean_difference": 0.655, "mean_absolute_difference_as_percent_of_the_mean_size": 50.2, "mean_absolute_difference_in_changes_between_members_as_percent_of_their_mean_size": 100.0}}}, {"quantity": "the adsorption energy, in eV", "methods_and_checks": ["Plane-wave PAW DFT on slabs in the DFT code, with no zero-point terms. A learned potential proposed the structures, r²SCAN+rVV10 converged them, and any other method is a single point on those. Where 17 saddles from the same search were set against experiments, mostly for small molecules on silicon and metals, r²SCAN+rVV10's energy from the gas was off by 0.38 eV on average (70% of their mean size), and too low in 16. Against seven measured activation energies of eliminations from silanes, halodisilanes and germanes in the gas, r²SCAN+rVV10 with zero-point terms was off by 0.18 eV on average (8%), and missed our mark on the changes between like reactions (0.28 eV off, or about 100% of their mean size). On those molecules ωB97M-V (7%) and CCSD(T) (5%) met our marks. The highest step of one atom's removal didn't predict the measured activation energies of eight whole etches of Si and SiO₂, and missed our mark. Three of those, all by halogens or their atoms, had a stage for which no path to a stable product was found, and the other five were off by 0.8 eV on average (about 80%). RPBE has no dispersion term, so can put a state that dispersion binds, as it does a large adsorbed molecule, far too high. The methods' agreement is therefore also counted without it."], "members": [{"member": "Br₂", "note": "Its own record lists a doubt. A search for the etchant's first reaction there has a record of its own. In its product one of the etchant's halogens bridges two atoms.", "r²SCAN+rVV10": -0.34, "HSE06-D3(BJ)": -0.27, "rev-vdW-DF2": -0.23, "RPBE": 0.56}, {"member": "HCl", "r²SCAN+rVV10": -0.17, "HSE06-D3(BJ)": -0.13, "rev-vdW-DF2": -0.12, "RPBE": 0.23, "ωB97M-V": -0.16}, {"member": "H₂O", "r²SCAN+rVV10": -0.57, "HSE06-D3(BJ)": -0.45, "rev-vdW-DF2": -0.46, "RPBE": 0.02, "ωB97M-V": -0.59}], "agreement": {"margin": 0.03, "all methods but RPBE": {"on_each_member's_sign": {"agree": 3, "disagree": 0}, "on_each_pair's_order": {"agree": 3, "disagree": 0}}, "all methods": {"on_each_member's_sign": {"agree": 0, "disagree": 2, "too_close_to_tell": 1}, "on_each_pair's_order": {"agree": 2, "disagree": 1}}, "HSE06-D3(BJ) against r²SCAN+rVV10": {"on_each_member's_sign": {"agree": 3, "disagree": 0}, "on_each_pair's_order": {"agree": 3, "disagree": 0}, "mean_difference": 0.0767, "mean_absolute_difference_as_percent_of_the_mean_size": 21.3, "mean_absolute_difference_in_changes_between_members_as_percent_of_their_mean_size": 20.0}, "rev-vdW-DF2 against r²SCAN+rVV10": {"on_each_member's_sign": {"agree": 3, "disagree": 0}, "on_each_pair's_order": {"agree": 3, "disagree": 0}, "mean_difference": 0.09, "mean_absolute_difference_as_percent_of_the_mean_size": 25.0, "mean_absolute_difference_in_changes_between_members_as_percent_of_their_mean_size": 15.0}, "ωB97M-V against r²SCAN+rVV10": {"on_each_member's_sign": {"agree": 2, "disagree": 0}, "on_each_pair's_order": {"agree": 1, "disagree": 0}, "mean_difference": -0.005, "mean_absolute_difference_as_percent_of_the_mean_size": 4.1, "mean_absolute_difference_in_changes_between_members_as_percent_of_their_mean_size": 7.5}, "RPBE against r²SCAN+rVV10": {"on_each_member's_sign": {"agree": 0, "disagree": 2, "too_close_to_tell": 1}, "on_each_pair's_order": {"agree": 2, "disagree": 1}, "mean_difference": 0.63, "mean_absolute_difference_as_percent_of_the_mean_size": 175.0, "mean_absolute_difference_in_changes_between_members_as_percent_of_their_mean_size": 125.0}}}, {"quantity": "the reaction energy, in eV", "methods_and_checks": ["Plane-wave PAW DFT on slabs in the DFT code, with no zero-point terms. A learned potential proposed the structures, r²SCAN+rVV10 converged them, and any other method is a single point on those. Where 17 saddles from the same search were set against experiments, mostly for small molecules on silicon and metals, r²SCAN+rVV10's energy from the gas was off by 0.38 eV on average (70% of their mean size), and too low in 16. Against seven measured activation energies of eliminations from silanes, halodisilanes and germanes in the gas, r²SCAN+rVV10 with zero-point terms was off by 0.18 eV on average (8%), and missed our mark on the changes between like reactions (0.28 eV off, or about 100% of their mean size). On those molecules ωB97M-V (7%) and CCSD(T) (5%) met our marks. The highest step of one atom's removal didn't predict the measured activation energies of eight whole etches of Si and SiO₂, and missed our mark. Three of those, all by halogens or their atoms, had a stage for which no path to a stable product was found, and the other five were off by 0.8 eV on average (about 80%). RPBE has no dispersion term, so can put a state that dispersion binds, as it does a large adsorbed molecule, far too high. The methods' agreement is therefore also counted without it."], "members": [{"member": "Br₂", "note": "Other bonds changed too, so its value isn't this step's. A search for the etchant's first reaction there has a record of its own. In its product one of the etchant's halogens bridges two atoms."}, {"member": "Cl₂", "note": "Its own record lists a doubt. A search for the etchant's first reaction there has a record of its own. It's to the lowest product found. In the lowest product Cl74 bridges Ge39 and Ge46, which the equation doesn't show. In the lowest product one of the etchant's atoms bridges two others.", "r²SCAN+rVV10": -0.66, "HSE06-D3(BJ)": -0.36, "rev-vdW-DF2": -0.44, "RPBE": 0.52, "ωB97M-V": -0.43}, {"member": "HCl", "r²SCAN+rVV10": 0.2, "HSE06-D3(BJ)": 0.34, "rev-vdW-DF2": 0.34, "RPBE": 0.93, "ωB97M-V": 0.23}, {"member": "H₂O", "r²SCAN+rVV10": 0.45, "HSE06-D3(BJ)": 0.67, "rev-vdW-DF2": 0.58, "RPBE": 1.1, "ωB97M-V": 0.5}], "agreement": {"margin": 0.03, "all methods but RPBE": {"on_each_member's_sign": {"agree": 3, "disagree": 0}, "on_each_pair's_order": {"agree": 3, "disagree": 0}}, "all methods": {"on_each_member's_sign": {"agree": 2, "disagree": 1}, "on_each_pair's_order": {"agree": 3, "disagree": 0}}, "HSE06-D3(BJ) against r²SCAN+rVV10": {"on_each_member's_sign": {"agree": 3, "disagree": 0}, "on_each_pair's_order": {"agree": 3, "disagree": 0}, "mean_difference": 0.22, "mean_absolute_difference_as_percent_of_the_mean_size": 50.4, "mean_absolute_difference_in_changes_between_members_as_percent_of_their_mean_size": 14.4}, "rev-vdW-DF2 against r²SCAN+rVV10": {"on_each_member's_sign": {"agree": 3, "disagree": 0}, "on_each_pair's_order": {"agree": 3, "disagree": 0}, "mean_difference": 0.163, "mean_absolute_difference_as_percent_of_the_mean_size": 37.4, "mean_absolute_difference_in_changes_between_members_as_percent_of_their_mean_size": 8.1}, "ωB97M-V against r²SCAN+rVV10": {"on_each_member's_sign": {"agree": 3, "disagree": 0}, "on_each_pair's_order": {"agree": 3, "disagree": 0}, "mean_difference": 0.103, "mean_absolute_difference_as_percent_of_the_mean_size": 23.7, "mean_absolute_difference_in_changes_between_members_as_percent_of_their_mean_size": 18.0}, "RPBE against r²SCAN+rVV10": {"on_each_member's_sign": {"agree": 2, "disagree": 1}, "on_each_pair's_order": {"agree": 3, "disagree": 0}, "mean_difference": 0.853, "mean_absolute_difference_as_percent_of_the_mean_size": 195.4, "mean_absolute_difference_in_changes_between_members_as_percent_of_their_mean_size": 47.7}}}]}